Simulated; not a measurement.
{"formula": "BaSr4Zn5", "space_group": "P4/mmm", "property": "relaxed structure and formation energy", "method": {"name": "r²SCAN", "program": "dft", "known_error": "On alloys and other crystals with few anions or none in our tests, it missed measured formation enthalpies by 0.05 eV per atom and volumes by 1.5% on average. Its competing phases and elements may have used any of our builds. Put on one zero, their energies agreed within 0.13 meV per atom in nine of ten, but about one magnetic run in fifty ended in another state."}, "notes": ["A learned potential took the relaxation's first steps, and DFT finished it. No distortion of lower symmetry was looked for, except any that an order of spins or orbitals brings, so the crystal may be unstable against one.", "The hull is built from a list of measured and predicted phases of these elements, in the same method. Most of those were relaxed by a learned potential and then loosely by DFT, which in a few left the potential's cell as it was.", "The states at the Fermi level are averaged over about 0.1 eV.", "A label such as Sr1 counts that element's sites, in the structure's order.", "The formation energy is relative to bcc Ba, fcc Sr (ferromagnetic in r²SCAN, unlike the real metal; the moments lower that metal by about 8 meV per Sr atom) and hcp Zn.", "Our list of phases has no other structure of this formula, so none was compared."], "values": {"formation_energy_eV_per_atom": -0.16, "energy_above_hull_meV_per_atom": 40, "cohesive_energy_eV_per_atom": 1.82, "band_gap_eV": 0.0, "states_at_fermi_level_per_eV_per_atom": 0.64, "unenhanced_sommerfeld_coefficient_mJ_per_K2_per_mol_of_atoms": 1.5, "density_g_per_cm3": 4.48, "volume_Å3_per_atom": 30.2, "magnetic_order": "none", "dimensions_of_bonding": 3, "is_polar": false, "nearest_neighbours_Å": {"Sr–Zn": 3.35, "Ba–Zn": 3.51}, "neighbours": {"Ba": "8 Zn at 3.51 Å, 4 Ba at 3.93 Å and 2 Sr at 4.00 Å", "Sr1": "8 Zn (4 at 3.35 and 4 at 3.38 Å), 5 Sr (1 at 3.84 and 4 at 3.93 Å) and 1 Ba at 4.00 Å", "Sr2": "8 Zn at 3.38 Å and 6 Sr (1 at 3.84, 1 at 3.85 and 4 at 3.93 Å)", "Zn1": "8 Sr at 3.38 Å", "Zn2": "4 Sr at 3.35 Å and 4 Ba at 3.51 Å", "Zn3": "8 Sr at 3.38 Å"}, "shortest_distances_of_other_pairs_Å": {"Zn–Zn": 3.78}, "lowest_mixture_of_other_formulas": [{"formula": "SrZn", "space_group": "Pnma", "share_of_atoms": 0.7, "formation_energy_eV_per_atom": -0.201, "structure_is_from": "the Materials Project"}, {"formula": "Ba2Zn", "space_group": "I4/mmm", "share_of_atoms": 0.15, "formation_energy_eV_per_atom": -0.149, "structure_is_from": "the Materials Project"}, {"formula": "SrZn2", "space_group": "Imma", "share_of_atoms": 0.15, "formation_energy_eV_per_atom": -0.246, "structure_is_from": "the Materials Project"}], "energy_above_that_mixture_meV_per_atom": 40}, "structure": {"cell": {"a": 3.932, "c": 19.535}, "sites": [["Ba", "1a", 0, 0, 0], ["Sr", "2g", 0, 0, 0.2049], ["Sr", "2g", 0, 0, 0.4014], ["Zn", "1d", 0.5, 0.5, 0.5], ["Zn", "2h", 0.5, 0.5, 0.1094], ["Zn", "2h", 0.5, 0.5, 0.3029]], "relaxed_in": "r²SCAN", "before_relaxation": {"source": "a calculated one from the Alexandria database", "space_group": "P4/mmm", "cell": {"a": 3.944, "c": 19.797}, "sites": [["Ba", "1a", 0, 0, 0], ["Sr", "2g", 0, 0, 0.2058], ["Sr", "2g", 0, 0, 0.4017], ["Zn", "1d", 0.5, 0.5, 0.5], ["Zn", "2h", 0.5, 0.5, 0.1089], ["Zn", "2h", 0.5, 0.5, 0.3037]]}}, "notes_on_the_results": {"notes": ["The relaxed crystal is itself among the listed phases, one from Alexandria.", "No lower state came from starting with parallel or opposed spins."]}, "run_times": {"relaxation_and_ground_state": ["The learned potential PET-MAD, first guess at the structure, which DFT may not use (10 atoms): 11 s on 4 vCPUs (AMD EPYC).", "r²SCAN single point, 10 runs (10 atoms): from 8 s (32 k-points, spin-polarised) to 20 s (128 k-points, spin-polarised, light settings) on 4 vCPUs (AMD EPYC), summing to 2.3 min.", "r²SCAN single point, 4 runs (20 atoms, spin-polarised, light settings): from 10 s (64 k-points) to 17 s (98 k-points) on 16 vCPUs (AMD EPYC), summing to 50 s.", "r²SCAN relaxation, 2 runs (10 atoms, 4 steps): 7 s (128 k-points) and 13 s (324 k-points) on 16 vCPUs (AMD EPYC).", "r²SCAN single point with band energies (10 atoms, 144 k-points, bands at 96 k-points): 11 s on 16 vCPUs (AMD EPYC).", "Together these used 32 vCPU-minutes."]}}